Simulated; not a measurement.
{"formula": "BaSi0.375Ge0.625O3", "space_group": "P2_12_12_1", "property": "random alloy", "of": {"alloy": "BaSi1-xGexO3", "x": 0.625}, "method": {"name": "r²SCAN on a special quasirandom cell of 120 atoms, at 0 K and without the entropy of mixing; the gap is HSE06's without spin–orbit coupling, self-consistent on one k-point, plus what a dense mesh adds in the end members, and with degenerate band edges averaged", "program": "The DFT code, and icet 4.0 for the arrangement", "known_error": "In our tests on crystals other than halides to which it gave 4 to 6 eV, HSE06 missed 14 measured band gaps by 0.4 eV on average, nearly always too narrow, and 28 edges of absorption by as much, either way; in 15 alloys, mostly of tetrahedral semiconductors, its bowing was 0.2 eV off on average."}, "notes": ["The distances are means over each shared site's 4 nearest atoms.", "Coordinates of k are in the reciprocal axes of the conventional cell."], "structure": {"cell": {"a": 4.617, "b": 5.69, "c": 12.721}, "sites": [["Ba", "4a", 0.2257, 0.185, 0.1409], [{"Si": 0.375, "Ge": 0.625}, "4a", 0.1748, 0.8046, 0.925], ["O", "4a", 0.1971, 0.2836, 0.5483], ["O", "4a", 0.2382, 0.0924, 0.9086], ["O", "4a", 0.245, 0.6146, 0.8278]], "relaxed_in": "r²SCAN", "starting_structure": "one between the relaxed BaSiO3 and BaGeO3, both begun in the structure of BaSiO3, which is a calculated one from the Materials Project"}, "values": {"band_gap_eV": 5.66, "band_gap_with_spin_orbit_eV": 5.66, "gap_type": "indirect", "valence_top_at": "zone-boundary point k = (0.5, 0, 0.5)", "conduction_bottom_at": "Γ", "least_direct_gap_eV": 5.85, "bowing_at_this_x_eV": 0.73, "end_members_gaps_in_this_structure_eV": {"BaSiO3": 6.38, "BaGeO3": 5.49}, "mixing_energy_meV_per_atom": 2.9, "interaction_parameter_eV_per_shared_site": 0.061, "formation_energy_eV_per_atom": -2.762, "density_g_per_cm3": 4.79, "volume_Å3_per_atom": 16.71, "volume_above_vegards_law_percent": 0.1, "mean_nearest_neighbour_distances_Å": {"Si–O": 1.64, "Ge–O": 1.76}}, "ground_state": {"method": "r²SCAN", "program": "dft", "energy_above_hull_meV_per_atom": 18}, "notes_on_the_results": {"notes": ["Among measured and predicted phases the hull is of BaGeO3 (C2/c) and BaSiO3 (C2/c), and lies 15 meV per atom below the end members in this structure, from which the mixing energy is taken.", "The structure is the supercell's average, in BaSiO3's symmetry, and the atoms lie up to 0.27 Å from its sites. A learned potential took the relaxation's first steps, and DFT finished it.", "The formation energy is relative to bcc Ba, diamond Ge, diamond Si and O₂ molecules."]}, "run_times": {"this_property": ["r²SCAN single point, 2 runs (20 atoms): 29 s (32 k-points, spin-polarised) and 34 s (120 k-points) on 4 vCPUs (Intel Xeon 6975P-C).", "r²SCAN relaxation (20 atoms, 32 k-points, 6 steps): 26 s on 4 vCPUs (Intel Xeon 6975P-C).", "r²SCAN single point with band energies, 2 runs (20 atoms, 32 k-points): 12 s (bands at 10 k-points) and 47 s (bands at 73 k-points) on 4 vCPUs.", "The learned potential PET-MAD, first guess at the structure, which DFT may not use (20 atoms): 20 s on 4 vCPUs (AMD EPYC).", "r²SCAN single point, 5 runs (20 atoms): from 20 s to 31 s (both of those: 24 k-points, spin-polarised) on 4 vCPUs (AMD EPYC), summing to 2.0 min.", "r²SCAN relaxation, 2 runs (20 atoms, 24 k-points): 26 s (4 steps) and 29 s (6 steps) on 4 vCPUs (AMD EPYC).", "r²SCAN relaxation (120 atoms, 2×2×2 k-mesh, 6 steps): 93 s on 16 vCPUs (AMD EPYC).", "r²SCAN single point with band energies, 2 runs: 20 s (20 atoms, 24 k-points, bands at 72 k-points) and 35 s (120 atoms, 1 k-point, bands at 5 k-points) on 16 vCPUs (AMD EPYC).", "r²SCAN single point with band energies, 4 runs (20 atoms): from 9 s (6 k-points, bands at 4 k-points) to 30 s (24 k-points, bands at 19 k-points) on 4 vCPUs (AMD EPYC), summing to 76 s.", "The learned potential PET-MAD, relaxations of the shaken end members, with the choice of their supercell (120 atoms): 1.8 min on 4 vCPUs (AMD EPYC).", "HSE06 single point with band energies, 4 runs (20 atoms, bands at 4 k-points): from 18 s (18 k-points) to 28 s (6 k-points) on 16 vCPUs (AMD EPYC), summing to 95 s.", "icet and the learned potential PET-MAD, search for a special quasirandom structure, and its relaxation to start DFT from (120 atoms): 82 s on 4 vCPUs (AMD EPYC).", "r²SCAN+SOC single point with band energies (20 atoms, 6 k-points, bands at 4 k-points): 37 s on 4 vCPUs (AMD EPYC).", "r²SCAN+SOC single point with band energies (20 atoms, 6 k-points, bands at 4 k-points): 16 s on 16 vCPUs (AMD EPYC).", "HSE06 single point with unfolded bands (120 atoms, 1 k-point, bands at 4 k-points): 70 min on 16 vCPUs (AMD EPYC).", "Together these used 21 vCPU-hours.", "Its runs, timed or not, include those on its pure end members."]}}